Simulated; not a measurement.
{"formula": "La6PtAu2N", "space_group": "P2_1/c", "property": "Mössbauer parameters", "of": {"nucleus": "197Au"}, "method": {"name": "r²SCAN", "program": "dft", "known_error": "Those of linear gold(I) were 11 to 38% too small, and those of square-planar gold(III) up to 1.9 mm/s off, most of all where the measured one is near zero. These runs use the DFT code's usual PAW data, as the ground state did."}, "notes": ["The hyperfine field rests on the calculated magnetic order, leaves out its orbital and dipolar parts, which can be as large, and isn't given as a value. It has hardly been tested at this nucleus, and may be several times off.", "Spin–orbit coupling is left out, which can move the gradients at and beside Pt and Au. In our tests it moved some heavy elements' by next to nothing, and Bi's in Bi₂Se₃ by over half.", "The gradients are those of the magnetic state, whose order, uneven filling of the orbitals or slight distortion can give a site a gradient or an asymmetry that the structure's symmetry forbids.", "Where the asymmetry is near 1, the signs and Vzz's axis say little.", "The line was fitted to shifts from −1.47 to +2.45 mm/s, so one outside that range may be further off."], "caution": "The crystal's structure or ground state is in some doubt; see the notes after the results.", "values": {"sites": {"Au": {"isomer_shift_mm_per_s": null, "quadrupole_splitting_mm_per_s": -1.85, "Vzz_1e21_V_per_m2": -15.2, "asymmetry": 0.96, "Vzz_axis": "at 32° to its shortest bond (to La)", "contact_hyperfine_field_T": null}}}, "structure": {"cell": {"a": 6.975, "b": 7.657, "c": 12.547, "beta": 121.91}, "sites": [["La", "4e", 0.1366, 0.0327, 0.2682], ["La", "4e", 0.2588, 0.6726, 0.0633], ["La", "4e", 0.3922, 0.2103, 0.0592], ["Pt", "2a", 0, 0, 0], ["Au", "4e", 0.3166, 0.0956, 0.7652], ["N", "2d", 0.5, 0, 0.5]], "relaxed_in": "r²SCAN", "starting_structure": "a calculated one from the Alexandria database"}, "ground_state": {"method": "r²SCAN", "program": "dft", "energy_above_hull_meV_per_atom": 54, "magnetic_order": "ferromagnetic", "kind_of_order_is_decided_in_this_method": false}, "notes_on_the_results": {"notes": ["The parameters are for atoms at rest. Velocities are for the γ ray of 77.3 keV. The splitting has the sign of eQVzz, for the ground level's tabulated quadrupole moment Q of +547 mb (Stone, IAEA, INDC(NDS)-0833, 2021).", "At Au the isomer shift comes out as +7.39 mm/s.", "At Au the calculation gives a contact hyperfine field of +6.5 T, counted as positive along the crystal's net spin moment.", "By Löwdin's projections in the DFT code, Au's d orbitals hold 9.55 electrons, and dxy + dx²−y² − (dxz + dyz)/2 − dz² is 0.00, with z along the axis of Vzz. These counts move charge from anions to cations, so they compare only between sites with like neighbours, and to about 0.03 electron. A positive imbalance makes Vzz more positive, but uneven p orbitals, which aren't counted, often outweigh it.", "The isomer shift is against a source in Pt, from the density at the nucleus by a straight line that is fitted to the measured shifts of 12 sites. It misses those by nearly a fifth of their range, so the shift isn't given as a value.", "The remaining notes are on the crystal's structure and ground state.", "The magnetic order is undecided, since a rougher run with opposed spins, which are slight within the atomic spheres, ended near or below parallel spins and wasn't followed up. DFT often gives a metal weak moments that the real one lacks, so this one's may not be real."]}, "run_times": {"this_property": ["r²SCAN single point with electric field gradients (20 atoms, 336 k-points, spin-polarised): 14 min on 16 vCPUs (Intel Xeon).", "r²SCAN single point with electric field gradients on a coarser k-mesh as a check (20 atoms, 168 k-points, spin-polarised): 11 min on 16 vCPUs (Intel Xeon).", "r²SCAN single point (20 atoms, 168 k-points, spin-polarised): 4.9 min on 16 vCPUs (Intel Xeon).", "Together these used 7.9 vCPU-hours."]}}